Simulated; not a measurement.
{"formula": "CuTi2Se4", "space_group": "Fd-3m", "property": "optical response and colour of a metal", "method": {"name": "r²SCAN", "program": "dft", "known_error": "In our tests on 21 metals, its reflectance near 633 nm missed the measured one by 4 percentage points in the median, but by 19 to 28 in copper, TiN and AuAl₂, and in an earlier test by 38 in VN."}, "notes": ["The spectrum is that of independent particles, without local fields or spin–orbit coupling. The free electrons' damping isn't calculated, but taken as 0.1 eV. The transitions between bands are smeared by 0.1 eV, and their lifetimes, which would smooth peaks and dips, are left out.", "A reflectance is a flat surface's at normal incidence, and the colour is that of its mirror reflection in daylight. They and ε are means over polarisations. The film is free-standing and has that mean ε, and the sunlight is AM1.5G. The sphere is far smaller than the wavelength, and a value for a range is a mean over photon energy. The dip is the lowest clear local minimum from 390 to 750 nm, and its place is only rough.", "These are the figures of the magnetic order that is given, and can change much with that order. The plasma energy and colour can be far off if the moments are false.", "The lowest plasmon is taken as the first energy at which ε₁ rises through zero with an ε₂ under 2, or under 5 if that zero is sharp. The strongest peak of energy loss can lie far higher. Over 8 eV ε₁ often grazes zero, so the plasmon can be many eV wide, and another zero could have counted. Its energy hasn't been tested against measurement.", "The remaining notes are on the crystal's structure and ground state.", "Without a U, r²SCAN can turn an insulating sulfide or selenide with moments into a metal, as r²SCAN did GaV₄S₈ in our tests, though most such metals had no gap in HSE06 either."], "caution": "The crystal's structure or ground state is in some doubt; see the notes after the results.", "structure": {"origin_choice": 2, "cell": {"a": 10.52}, "sites": [["Cu", "8a", 0.125, 0.125, 0.125], ["Ti", "16d", 0.5, 0.5, 0.5], ["Se", "32e", 0.2545, 0.2545, 0.2545]], "relaxed_in": "r²SCAN", "starting_structure": "a calculated one from the Alexandria database"}, "values": {"unscreened_plasma_energy_of_free_electrons_eV": 1.94, "lowest_plasmon_eV": 19.18, "interband_onset_eV": null, "reflectance_percent": {"450 nm": 28, "550 nm": 41, "633 nm": 37, "650 nm": 36}, "permittivity_at_633_nm": {"ε1": 8.4, "ε2": 10}, "dip_in_reflectance": {"wavelength_nm": 420, "reflectance_percent": 24}, "interband_ε2": {"0.5 eV": 17, "0.75 eV": 9.3, "1 eV": 11, "1.25 eV": 8.4, "1.5 eV": 9.0, "2 eV": 11, "3 eV": 4.9, "5 eV": 6.7}, "colour_CIELAB": {"L*": 69, "a*": -6, "b*": 14, "C*": 16}, "sunlight_absorbed_by_an_opaque_piece_percent": 63, "daylight_through_a_10_nm_film_percent": 37, "absorption_of_a_small_sphere_in_water_um2_per_um3": {"400 to 700 nm": 16, "700 to 1350 nm": 6.2}, "mean_interband_ε2_from_800_to_2500_nm": 10}, "ground_state": {"method": "r²SCAN", "program": "dft", "energy_above_hull_meV_per_atom": 4, "magnetic_order": "ferromagnetic"}, "notes_on_the_results": {"notes": ["The mean ε₁ first rises through zero at 0.69 eV, but with an ε₂ of 11 that is too damped to count as a plasmon. The lowest zero that is sharp, or has little loss, is the plasmon at 19.18 eV.", "Up to 8 eV, the mean ε₂ of the transitions between bands has local peaks of 13 at 2.2 eV and 11 at 4.0 eV. It is already over 1 at 0.3 eV, the lowest energy that is looked at, so no onset is given. A clear window, in which it stays under 1 just above the plasmon, is looked for only where the plasmon lies under 5 eV.", "Between 0.5 and 5 eV, a small sphere of it in water absorbs with its most prominent peak at 2.60 eV, where its cross-section for each volume is 23 μm² per μm³ and ε is 2.5 + 7.4i. By 5 eV that cross-section has risen further, to 63. The sphere's plasmon needs ε₁ near −3.5 and a small ε₂.", "The remaining notes are on the crystal's structure and ground state.", "DFT often gives a metal weak moments that the real one lacks, so this one's may not be real."]}, "run_times": {"this_property": ["r²SCAN single point with independent-particle optics (14 atoms, 8×8×8 k-mesh, 215 bands, k·p interpolation between the k-points, spin-polarised): 2.1 min on 16 vCPUs (Intel Xeon)."]}}